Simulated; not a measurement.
{"formula": "Bi4In2S9", "space_group": "P-3c1", "property": "Bader charges", "method": {"name": "r²SCAN+rVV10, with Bader's analysis of the density", "program": "our DFT code", "known_error": "In our tests on over 100 crystals, our DFT code's and VASP's mean charges of an element differed by 0.01 e in the median, and by about 0.3 e at most, in perchlorates, where our DFT code's match a calculation with all the electrons."}, "notes": ["A Bader charge is not an oxidation state: in a salt it's usually smaller, and in an alloy it also counts how the atoms share the space.", "Our own script averages the atoms' charges, and gives any maximum of the density on a bond between two like atoms of a non-metal or metalloid to those atoms.", "The values leave out spin–orbit coupling.", "The remaining notes are on the crystal's structure and ground state.", "The ground state's band edges weren't searched for again with spin–orbit coupling, so its gap with that may be too wide. The ground state's two gaps alone don't show whether spin–orbit coupling has inverted the bands.", "Without spin–orbit coupling, the gap in r²SCAN+rVV10 of a compound of Pb, Bi or Po can be far wider than the real one, as it is in PbTe and Bi₂Te₃.", "With spin–orbit coupling a gap in r²SCAN+rVV10 is usually too narrow, unless the bands are inverted, so it needn't be nearer the real one than the gap without."], "structure": {"cell": {"a": 6.896, "c": 18.559}, "sites": [["Bi", "4d", "1/3", "2/3", 0.02], ["Bi", "4d", "1/3", "2/3", 0.3137], ["In", "4c", 0, 0, 0.1509], ["S", "6f", 0.2833, 0, 0.25], ["S", "12g", 0.0316, 0.348, 0.9142]], "relaxed_in": "r²SCAN+rVV10", "starting_structure": "a calculated one from the Alexandria database"}, "values": {"mean_charges_e": {"Bi": 1.41, "In": 1.46, "S": -0.95}, "mean_basin_volumes_Å3": {"Bi": 22.4, "In": 15.7, "S": 29.0}}, "ground_state": {"method": "r²SCAN+rVV10", "program": "our DFT code", "energy_above_hull_meV_per_atom": 69, "magnetic_order": "none"}, "run_times": {"this_property": ["Our DFT code, r²SCAN+rVV10 single point with Bader charges (30 atoms, 72 k-points): 21 s on 16 vCPUs (AMD EPYC)."]}}